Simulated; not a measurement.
{"material": "amorphous Zn₇₄In₂₆ oxide", "nominal_atomic_percent": {"In": 12.21, "O": 53.05, "Zn": 34.74}, "how_its_cells_were_made": "The learned potential PET-MAD-S 1.6 cooled 6 melts of about 98 atoms (starting temperature 2800 to 3400 K) at 62 to 75 K/ps, with its pressure corrected to DFT's, to 45% of their starting temperature, and then to 300 K in a few ps. VASP, in r²SCAN+rVV10 without spin, then relaxed each glass's atoms and volume at 0 K. Springs kept the hot anions from pairing. So fast a quench leaves more disorder than a real glass has, and the composition may really crystallise or unmix.", "cells": 6, "density": {"method": "The volume that VASP's r²SCAN+rVV10 gave after the learned potential's quench.", "known_error": "It was 4% from the measured density (root mean square) in 45 oxide glasses and dense films.", "g_per_cm3": 6.0}, "thermal_conductivity": {"method": "Calculated by the harmonic theory of Allen and Feldman, in r²SCAN+rVV10 without spin, by our plane-wave PAW DFT code. That relaxed each cell's atoms again at its volume, to 0.003 eV/Å, and found its force constants by perturbation theory, at 500 eV and Γ. They were interpolated to 4×4×4 wavevectors, with the long-ranged forces of the Born charges. A mode's diffusivity sums its couplings to the others by the heat flux, and we gave that sum's delta function a Gaussian's standard deviation of 0.91 to 0.96 meV, which is four spacings of the lower half of the modes. The modes have Bose–Einstein statistics, and the structure is frozen at every temperature. Anharmonicity, the long free paths of sound waves, any electrons' heat and a film's interfaces are left out.", "known_error": "It usually reads low, and it failed its check on films. For about 55 bulk oxide glasses at room temperature, it gave a median 0.8 of the measured value, and 0.65 to 1.1 for eight in ten. About a quarter of those were measured as diffusivities, which we multiplied by our own heat capacities. For 19 oxide and nitride films the median was 0.8 too, but that range was 0.5 to 1.6, and it predicted the changes between one laboratory's films no better than assuming none. In–Zn and In–Ga–Zn oxides read 0.45 to 0.75, and no oxide of Hf or Zr could be checked. Other temperatures are nearly unchecked, and the cold values can be much lower still, as Si₃N₄'s was at 100 K.", "numerical_tests": "In tests on three to fourteen oxide cells each, other k-points, a higher cutoff or HSE06 moved the value at 300 K by under 2%. Twice the atoms moved Al₂O₃'s by 2%, and SiO₂'s by −1 ± 8%. VASP's force constants, with our own sum, agreed within 3% in two cells.", "cautions": ["Some of these results are doubtful; see the notes after them."], "at_300_k_w_per_m_k": 0.784, "its_standard_error_over_the_cells": 0.02, "by_cell_at_300_k_w_per_m_k": {"1": 0.801, "2": 0.763, "3": 0.792, "4": 0.726, "5": 0.785, "6": 0.837}, "thermal_diffusivity_at_300_k_mm2_per_s": 0.293, "by_temperature_w_per_m_k": {"100 K": 0.474, "150 K": 0.603, "200 K": 0.688, "250 K": 0.745, "300 K": 0.784, "400 K": 0.83, "500 K": 0.854, "600 K": 0.868}, "notes_on_the_results": {"cautions": ["In cell 1, some interpolated modes away from Γ are imaginary, and are left out."]}}, "minimum_thermal_conductivity": {"method": "Cahill and Pohl's formula, for comparison, with the speeds of sound from Voigt's averages of VASP's r²SCAN+rVV10 elastic constants. For those a learned potential proposed how the ions follow a strain.", "known_error": "For about 75 oxides and nitrides, the value at 300 K was a median 1.0 times the measured one, and 0.7 to 1.6 for eight in ten. Such cells' Young's moduli average about a fifth under the measured ones, so the speeds are probably a tenth low.", "longitudinal_and_transverse_speeds_km_per_s": [4.99, 2.41], "at_300_k_w_per_m_k": 0.91, "at_high_temperature_w_per_m_k": 1.0}, "thermodynamics": {"method": "Our harmonic sums over the same r²SCAN+rVV10 modes of our DFT code, at constant volume.", "known_error": "They weren't checked against measurements. They leave out anharmonicity, expansion, the glass transition and the configurational entropy.", "heat_capacity_j_per_g_k": {"100 K": 0.214, "150 K": 0.302, "200 K": 0.367, "250 K": 0.414, "300 K": 0.446, "400 K": 0.486, "500 K": 0.507, "600 K": 0.52}, "vibrational_entropy_at_300_k_j_per_k_and_mole_of_atoms": 23.7, "zero_point_energy_mev_per_atom": 57.4}, "vibrations": {"method": "Our sums over the same harmonic r²SCAN+rVV10 modes and Allen–Feldman diffusivities of our DFT code, with the cells pooled. A participation ratio is 1 where all atoms share a mode's energy equally.", "known_error": "They weren't checked against measurements. In four cells of various glasses, VASP's wavenumbers agreed within about 5 cm⁻¹ (root mean square). So small a cell describes the lowest band poorly, and overstates a localised mode's participation ratio.", "columns": ["per cent of the modes", "their mean diffusivity in mm²/s", "per cent of the conductivity at 300 K", "their mean participation ratio at Γ", "per cent of the infrared intensity at Γ, by the Born charges of every cell"], "by_wavenumber_per_cm": {"0 to 50": [2.1, 0.752, 6.8, 0.18, 0.2], "50 to 100": [11.6, 0.419, 20.2, 0.33, 1.3], "100 to 150": [14.5, 0.387, 22.9, 0.35, 2.0], "150 to 200": [9.6, 0.361, 13.8, 0.38, 3.3], "200 to 250": [8.6, 0.25, 8.3, 0.37, 4.9], "250 to 300": [6.0, 0.151, 3.3, 0.29, 8.0], "300 to 350": [6.1, 0.16, 3.4, 0.23, 15.6], "350 to 400": [6.7, 0.198, 4.3, 0.25, 20.8], "400 to 450": [7.0, 0.223, 4.7, 0.25, 17.2], "450 to 500": [7.1, 0.229, 4.6, 0.26, 11.5], "500 to 550": [7.1, 0.207, 3.8, 0.24, 7.1], "550 to 600": [6.5, 0.178, 2.7, 0.21, 4.0], "600 to 650": [4.8, 0.101, 1.0, 0.11, 2.8], "650 to 700": [2.1, 0.037, 0.1, 0.05, 1.2], "700 to 750": [0.2, 0.01, 0.0, 0.02, 0.2]}}, "dielectric_response": {"method": "Perturbation theory in r²SCAN+rVV10 by our DFT code, on a shifted 2×2×2 mesh, with the ions' part from the harmonic modes at Γ. One soft mode can dominate that part in a cell, so these are medians over every cell.", "known_error": "These weren't themselves checked against measurements. In 356 oxide cells both constants were a median 2% above those of a method in VASP, whose static constant erred by about 25% against measured oxides. That one was 1.6 to 1.8 times too high for five of nine films with much La or Zr, and only 0.4 to 0.6 of the four highest measured constants, those of Nb₂O₅, SrTa₂O₆, LaLuO₃ and a bismuth borate.", "electronic_dielectric_constant": 4.49, "static_dielectric_constant": 14.5, "mean_born_charges_e": {"In": 3.17, "O": -2.11, "Zn": 2.1}}, "run_times": ["r²SCAN+rVV10 relaxation, perturbation theory with a field and Allen–Feldman sums in our DFT code, 6 runs (98 to 100 atoms): 613 to 705 s each on 16 vCPUs (AMD EPYC)."]}